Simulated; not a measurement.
{"formula": "Mg2GeO4", "space_group": "Pnma", "property": "point defect", "of": {"defect": "Mg on Ge's site"}, "method": {"name": "r²SCAN supercell at one k-point, searched from several starting structures in PBEsol, relaxed in VASP, given its energies by single points in our DFT code, corrected for its size, and set against HSE06's band edges", "program": "VASP 6.6.1 for the supercells' structures, with our DFT code for their energies, our DFT code for the band edges and the permittivity, and pydefect 0.10.1 for the correction", "known_error": "This sort of defect wasn't checked systematically, but donors' levels deeper than 0.1 eV were 0.4 eV from measured ones on average, and anion vacancies' 0.6 eV, and localised holes were up to 0.8 eV too deep; formation energies were 0.5 eV off for Schottky and Frenkel pairs, nearly all in halides, and a like calculation of neutral oxygen vacancies was 0.8 eV off. All those tests but the oxygen vacancies' had VASP's energies for the supercells, and not our DFT code's. The cells weren't relaxed again in our DFT code, which would usually change the energies only slightly. A capture's relaxation and emission peak are more sensitive to that."}, "notes": ["Charges from +4 to −2 were calculated, in a supercell of 112 atoms whose images lie 11.5 Å apart. There, at one mean-value k-point, away from Γ, VASP relaxed 25 defect structures with PBEsol, and then, with r²SCAN, the best at each charge that the defect held. A relaxation stops, often at its first step in the second functional, once it is predicted to gain under 4 meV more in the first or 8 meV in the second, and that gain is counted. One that runs out of steps may have up to 50 meV left. The size correction (after Kumagai and Oba) uses a static permittivity of 7.4 to 7.7 by axis.", "Each charge's spin was chosen in PBEsol, at a k-point that splits degenerate levels, so a higher one may be the true one. Only the nearest neighbours are listed, so longer bonds may be left out. HSE06 often makes so wide a gap too narrow, by a few tenths of an eV or, in the widest, by over 2 eV, so levels may lie further from one edge or both than is given, and one just inside the true gap may be missed. The edges' error also passes into the formation energies of charged states, and of those with a shallow or localised carrier.", "The remaining notes are on the crystal's structure and ground state.", "A real form can lie above another if it is made at high pressure or temperature. DFT can also misrank two forms, as r²SCAN puts rutile above anatase, and hcp Co above bcc.", "The gap in r²SCAN is typically 20 to 30% too narrow, by our tests."], "caution": "Some of these results are doubtful; see the notes after them.", "values": {"host_band_gap_eV": 5.47, "stable_charges": [0, -1, -2], "further_charges_may_be_stable": true, "transition_levels": [{"charges": "0/-1", "above_valence_band_eV": null, "below_conduction_band_eV": null}, {"charges": "-1/-2", "above_valence_band_eV": 3.19, "below_conduction_band_eV": 2.28, "kind": "hole localised at the defect"}], "formation_energy_with_fermi_level_at_valence_band_top_eV": {"0": null, "-1": 6.29, "-2": 9.49}, "formation_energy_with_fermi_level_in_mid_gap_eV": 3.56, "growth_for_these_energies": {"favours_the_defect": "most", "chemical_potentials_from_elements_at_0_K_eV": {"Mg": -4.99, "Ge": -3.46}, "in_equilibrium_with": ["O₂ gas at 1000 K and 1 bar", "solid Mg₁₄Ge₅O₂₄ from the Materials Project"]}, "opposite_growth": {"chemical_potentials_from_elements_at_0_K_eV": {"Mg": -3.26, "Ge": 0.0}, "in_equilibrium_with": ["elemental Ge", "solid MgGeO₃ from the Materials Project"], "adds_to_formation_energy_eV": 1.73}, "unpaired_electrons": {"0": 2, "-1": 1, "-2": 0}, "capture_of_a_carrier": {"charge_before": -1, "captures": "electron", "zero_phonon_line_eV": 2.28, "relaxation_energy_eV": 1.23, "mean_phonon_energy_meV": 60, "huang_rhys_factor": 20.3, "classical_barrier_to_nonradiative_capture_eV": 0.23, "emission_peak_if_radiative_eV": 1.05, "emission_width_at_300_K_eV": 0.71}}, "structure": {"cell": {"a": 10.292, "b": 6.023, "c": 4.913}, "sites": [["Mg", "4a", 0, 0, 0], ["Mg", "4c", 0.2243, 0.25, 0.4928], ["Ge", "4c", 0.4053, 0.25, 0.9356], ["O", "4c", 0.06, 0.25, 0.7292], ["O", "4c", 0.4082, 0.25, 0.2883], ["O", "8d", 0.1647, 0.521, 0.2661]], "relaxed_in": "r²SCAN", "starting_structure": "a calculated one from the Materials Project"}, "ground_state": {"method": "r²SCAN", "program": "our DFT code", "energy_above_hull_meV_per_atom": 18, "magnetic_order": "none"}, "notes_on_the_results": {"notes": ["Aligned by the mean electrostatic potential, HSE06's valence-band top lies 0.85 eV below r²SCAN's, and its conduction-band bottom 0.27 eV above r²SCAN's, whose gap is 4.35 eV with the supercell's settings. Unless it is said below, a deep level stays put while those edges move, so its depth changes by that edge's shift.", "The formation energies and levels are from single points in our DFT code with r²SCAN, at the same k-point, on the structures that VASP relaxed: the perfect cell's and the defect's at charges of +4, +3, +2, +1, 0, −1 and −2, and also as the trapped hole distorts it. The elements' energies are our DFT code's too, as the chemical potentials are. The structures, the spins, the orbitals that decide which states count and the relaxation that follows a capture are VASP's. So are r²SCAN's own gap and band edges above, and the energy by which the perfect crystal traps a carrier, which therefore compares only roughly with the energies here.", "At the level (−1/−2) the hole is localised on a single O (one with 4 Mg neighbours). Its energy is taken from the orbital that it empties, in the distorted cell with that orbital filled, since r²SCAN would spread it out, and moves with the valence-band top from r²SCAN to HSE06.", "At a charge of −2, it has 4 O at 1.87 to 1.96 Å, where Ge had 4 O at 1.73 to 1.79 Å. At a charge of 0, with two unpaired electrons and 88% of the atoms' spin on three O, it has 4 O at 1.81 to 2.00 Å, where Ge had 4 O at 1.73 to 1.79 Å, and lies 0.4 Å off the site. At a charge of +1, with three unpaired electrons and 92% of the atoms' spin on four O, it has 6 O at 1.93 to 2.32 Å, where Ge had 4 O at 1.73 to 1.79 Å, and lies 1.2 Å off the site, and one O atom has moved 0.7 Å towards the defect's site. At a charge of −1 the defect has the localised hole. 71% of its orbital is on one O, with 19% on another O nearby. The first O's 4 bonds to Mg, of 1.94 to 2.09 Å, lengthen by between 0.05 and 0.25 Å.", "At a charge of −1 the defect can capture an electron from the conduction-band bottom, which frees 2.28 eV. The atoms then move, by 1.9 amu^½ Å in mass-weighted distance, and give 1.23 eV to phonons, so the emission peaks at 1.05 eV. Of that relaxation, 0.37 eV is the correction for the cell's size, mostly for the ions' polarisation beyond it. The motion and its forces are only those within the cell. By the forces that set off that motion, the phonons' mean energy is 60 meV, and so the Huang–Rhys factor is 20. That makes the band 0.64 eV wide at half its height in the cold, and 0.71 eV at 300 K. The two states' parabolas cross 0.23 eV up, which is the classical barrier to capture without light. Any error in HSE06's gap passes into these energies. Stiff modes rule the phonons' mean energy, so the Huang–Rhys factor is a lower bound. In our tests in GaN, this method's emission peaks were 0.15 to 0.9 eV too low.", "These further numbers aren't settled. A state at a charge of +3 isn't counted, since this method can't put a further, loosely held hole on the same footing as the trapped first one. If it is counted, then by r²SCAN's own states, at +4, +3, +2, +1, 0, −1 and −2, without the trapped one, (+3/+1) lies 0.59 eV above the valence-band top.", "At a charge of +1, but for the move of the valence-band top to HSE06's, holes are bound hardly more deeply than in the perfect crystal, if at all, and may lie on the host. So that charge isn't counted. At a charge of 0 the second hole comes out 2.04 eV less deep than the first, but from plain r²SCAN, which tends to spread such carriers. So that charge may well lie lower, and its energy and levels aren't settled. By this method a hole also traps itself in the perfect crystal, by 0.74 eV, so no more than the rest of its depth binds it to the defect. Whether a charge more positive than 0 is stable isn't known, since that turns on an energy that this method can't give.", "These numbers aren't settled, and are only for information. With the Fermi level at the valence-band top, the formation energy came out at 4.02 eV at a charge of +1 and 5.14 eV at 0. Counted from the valence-band top, the runs put the level (+1/0) at 1.12 eV and the level (0/−1) at 1.15 eV.", "O₂ is taken as no richer than at 1000 K and 1 bar, and all else is at 0 K. With the Fermi level less than 0.73 eV below the conduction-band bottom its energy is below zero, so it would form until it had pushed the Fermi level back.", "The remaining notes are on the crystal's structure and ground state.", "The crystal lies 18 meV per atom above another structure of this formula, a measured one (COD 9010486) in space group Fd-3m."]}, "run_times": {"this_property": ["Our DFT code, r²SCAN single point, 10 runs: from 12 s (28 atoms, 36 k-points) to 2.6 min (112 atoms, 1 k-point, spin-polarised, charged cell) on 4 vCPUs, summing to 17 min.", "Our DFT code, HSE06 single point (28 atoms, 16 k-points): 42 s on 16 vCPUs (AMD EPYC).", "Our DFT code, r²SCAN single point with band energies, 2 runs (28 atoms, 64 k-points): 22 s (bands at 4 k-points) and 49 s (bands at 14 k-points) on 4 vCPUs.", "Our DFT code, r²SCAN DFPT Γ-point phonons, permittivity and Born charges with their ground state (28 atoms, 36 k-points, further k-points of its own for the field's response): 74 s on 16 vCPUs (AMD EPYC).", "pydefect, finite-size charge corrections, 36 runs: 2 to 4 s each on 4 vCPUs, summing to 84 s.", "Its runs, timed or not, include those on the perfect crystal, and any on an element, but not those behind its hull of competing phases."]}}